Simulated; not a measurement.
{"formula": "BaHgBe2F8", "space_group": "C2/m", "property": "orbital make-up of the electronic states", "method": {"name": "r²SCAN, with Löwdin's projections of the states", "program": "our DFT code", "known_error": "In our tests on 61 crystals, our DFT code and VASP agreed within 0.05 eV on a centre and 1 point on a share nine times in ten, but another choice of orbitals often changes a share by 10 to 60% of itself, and typically moves a centre by 0.1 eV, or by 0.3 for an early metal's d and 0.7 for a metal's p."}, "notes": ["Our DFT code projects the states on free atoms' orbitals, made orthogonal by Löwdin's method, and our own script averages over energy, so counts and shares are approximate.", "A shell's centre is the mean energy of the middle 80% of its filled states, over all its element's atoms, and its marks are the means around their 10% and 90% points. Its count includes its share of the bonds, so a formally empty shell has one too.", "What a shell has below the lowest energy that is counted, as in the 2s bands of N, O and F, is left out, so its count can be short.", "Energies are from the valence-band top, and states are counted down to −12 eV, or −17 for Ba 5p and Hg 5d. A shell may have gaps between its marks, so its centre is a mean and needn't be a level. Weight in a distant band can pull a mark far out, and the centre too.", "The shares of the highest filled and the lowest empty state are means over any states that are degenerate with them. Those within 0.3 eV can differ, since a flatter band nearby can outweigh that state.", "The empty d shell of Ba is projected on for the shares, and not for the counts.", "The d shell of Ba is wide enough to take in part of the neighbours' states, so its weight in the filled states can be too high.", "These states are calculated without spin–orbit coupling, which would split Ba 5p and Hg 5d.", "The remaining notes are on the crystal's structure and ground state.", "The gap of a halide in r²SCAN is typically 25 to 35% too narrow, by our tests.", "With spin–orbit coupling a gap in r²SCAN is usually too narrow, so it needn't be nearer the real one than the gap without."], "caution": "Some of these results are doubtful; see the notes after them.", "values": {"filled_shells": {"Ba 5p": {"electrons_per_atom": 5.9, "centre_eV": -9.18, "lower_mark_eV": -9.3, "upper_mark_eV": -8.0}, "Hg 5d": {"electrons_per_atom": 9.9, "centre_eV": -3.22, "lower_mark_eV": -4.8, "upper_mark_eV": -0.6}, "F 2p": {"electrons_per_atom": 5.7, "centre_eV": -2.2, "lower_mark_eV": -4.2, "upper_mark_eV": -0.9}}, "shares_within_0.3_eV_of_the_valence_band_top_percent": {"F 2p": 63, "Hg 5d": 34, "the rest": 3}, "shares_within_0.3_eV_of_the_conduction_band_bottom_percent": {"F 2p": 18, "Hg 5d": 1, "Ba 5d": 1, "the rest": 80}, "shares_of_the_highest_filled_state_percent": {"F 2p": 65, "Hg 5d": 33, "the rest": 2}, "shares_of_the_lowest_empty_state_percent": {"F 2p": 16, "Hg 5d": 1, "Ba 5d": 1, "the rest": 83}}, "structure": {"cell": {"a": 7.758, "b": 5.361, "c": 8.292, "beta": 94.96}, "sites": [["Ba", "2a", 0, 0, 0], ["Hg", "2c", 0, 0, 0.5], ["Be", "4i", 0.4007, 0, 0.7332], ["F", "4i", 0.2808, 0, 0.575], ["F", "4i", 0.3205, 0, 0.8997], ["F", "8j", -0.0138, 0.2617, 0.2684]], "relaxed_in": "r²SCAN", "starting_structure": "a calculated one from the Alexandria database"}, "ground_state": {"method": "r²SCAN", "program": "our DFT code", "energy_above_hull_meV_per_atom": 51, "magnetic_order": "none"}, "notes_on_the_results": {"notes": ["The highest energy at which Ba 5p holds most of the states is −9.03 eV, and the next band begins 3.80 eV above that.", "The rest of the states lies in shells that aren't named, such as most elements' outer s, or in no orbital, as between the atoms. At the conduction-band bottom it is so large that the named shells are a poor description. Most metals' empty p shells aren't projected on, so their neighbours' counts and shares take in part of that weight."]}, "run_times": {"this_property": ["Our DFT code, r²SCAN single point with density of states, 2 runs (12 atoms, 108 k-points, 1,183-point k-mesh for the density of states): 11 to 20 s each on 16 vCPUs.", "Of these, the runs added for the analysis of the shells (methods run: r²SCAN) used 5.3 vCPU-minutes.", "Of these, the runs added for the analysis of the band edges (methods run: r²SCAN) used 2.9 vCPU-minutes.", "A calculation may also rest on runs that weren't added for it."]}}